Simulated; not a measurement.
{"material": "amorphous Si₅₄Ca₂₇La₁₉ oxide", "nominal_atomic_percent": {"Ca": 10.25, "La": 7.21, "O": 62.05, "Si": 20.49}, "how_its_cells_were_made": "The learned potential PET-MAD-S 1.6 cooled 6 melts of about 101 atoms (starting temperature 3600 to 4200 K) at 80 to 93 K/ps, with its pressure corrected to DFT's, to 45% of their starting temperature, and then to 300 K in a few ps. VASP, in r²SCAN+rVV10 without spin, then relaxed each glass's atoms and volume at 0 K. Springs kept the hot anions from pairing. So fast a quench leaves more disorder than a real glass has, and the composition may really crystallise or unmix.", "cells": 6, "density": {"method": "The volume that VASP's r²SCAN+rVV10 gave after the learned potential's quench.", "known_error": "It was 4% from the measured density (root mean square) in 45 oxide glasses and dense films.", "g_per_cm3": 3.56}, "thermal_conductivity": {"method": "Calculated by the harmonic theory of Allen and Feldman, in r²SCAN+rVV10 without spin, by our plane-wave PAW DFT code. That relaxed each cell's atoms again at its volume, to 0.003 eV/Å, and found its force constants by perturbation theory, at 500 eV and Γ. They were interpolated to 4×4×4 wavevectors, with the long-ranged forces of the Born charges. A mode's diffusivity sums its couplings to the others by the heat flux, and we gave that sum's delta function a Gaussian's standard deviation of 1.2 meV, which is four spacings of the lower half of the modes. The modes have Bose–Einstein statistics, and the structure is frozen at every temperature. Anharmonicity, the long free paths of sound waves, any electrons' heat and a film's interfaces are left out.", "known_error": "It usually reads low, and it failed its check on films. For about 55 bulk oxide glasses at room temperature, it gave a median 0.8 of the measured value, and 0.65 to 1.1 for eight in ten. About a quarter of those were measured as diffusivities, which we multiplied by our own heat capacities. For 19 oxide and nitride films the median was 0.8 too, but that range was 0.5 to 1.6, and it predicted the changes between one laboratory's films no better than assuming none. In–Zn and In–Ga–Zn oxides read 0.45 to 0.75, and no oxide of Hf or Zr could be checked. Other temperatures are nearly unchecked, and the cold values can be much lower still, as Si₃N₄'s was at 100 K.", "numerical_tests": "In tests on three to fourteen oxide cells each, other k-points, a higher cutoff or HSE06 moved the value at 300 K by under 2%. Twice the atoms moved Al₂O₃'s by 2%, and SiO₂'s by −1 ± 8%. VASP's force constants, with our own sum, agreed within 3% in two cells.", "cautions": ["Some of these results are doubtful; see the notes after them."], "at_300_k_w_per_m_k": 0.679, "its_standard_error_over_the_cells": 0.01, "by_cell_at_300_k_w_per_m_k": {"1": 0.658, "2": 0.666, "3": 0.661, "4": 0.682, "5": 0.731, "6": 0.676}, "thermal_diffusivity_at_300_k_mm2_per_s": 0.335, "by_temperature_w_per_m_k": {"100 K": 0.384, "150 K": 0.507, "200 K": 0.585, "250 K": 0.64, "300 K": 0.679, "400 K": 0.732, "500 K": 0.765, "600 K": 0.786}, "notes_on_the_results": {"cautions": ["In cell 5, some interpolated modes away from Γ are imaginary, and are left out."]}}, "minimum_thermal_conductivity": {"method": "Cahill and Pohl's formula, for comparison, with the speeds of sound from Voigt's averages of VASP's r²SCAN+rVV10 elastic constants. For those a learned potential proposed how the ions follow a strain.", "known_error": "For about 75 oxides and nitrides, the value at 300 K was a median 1.0 times the measured one, and 0.7 to 1.6 for eight in ten. Such cells' Young's moduli average about a fifth under the measured ones, so the speeds are probably a tenth low.", "longitudinal_and_transverse_speeds_km_per_s": [5.41, 2.82], "at_300_k_w_per_m_k": 0.94, "at_high_temperature_w_per_m_k": 1.1}, "thermodynamics": {"method": "Our harmonic sums over the same r²SCAN+rVV10 modes of our DFT code, at constant volume.", "known_error": "They weren't checked against measurements. They leave out anharmonicity, expansion, the glass transition and the configurational entropy.", "heat_capacity_j_per_g_k": {"100 K": 0.24, "150 K": 0.356, "200 K": 0.445, "250 K": 0.515, "300 K": 0.571, "400 K": 0.65, "500 K": 0.702, "600 K": 0.736}, "vibrational_entropy_at_300_k_j_per_k_and_mole_of_atoms": 18.0, "zero_point_energy_mev_per_atom": 84.2}, "vibrations": {"method": "Our sums over the same harmonic r²SCAN+rVV10 modes and Allen–Feldman diffusivities of our DFT code, with the cells pooled. A participation ratio is 1 where all atoms share a mode's energy equally.", "known_error": "They weren't checked against measurements. In four cells of various glasses, VASP's wavenumbers agreed within about 5 cm⁻¹ (root mean square). So small a cell describes the lowest band poorly, and overstates a localised mode's participation ratio.", "columns": ["per cent of the modes", "their mean diffusivity in mm²/s", "per cent of the conductivity at 300 K", "their mean participation ratio at Γ", "per cent of the infrared intensity at Γ, by the Born charges of every cell"], "by_wavenumber_per_cm": {"0 to 100": [8.1, 0.64, 22.6, 0.23, 0.9], "100 to 200": [17.5, 0.438, 32.0, 0.38, 5.7], "200 to 300": [16.0, 0.337, 21.0, 0.39, 9.6], "300 to 400": [12.1, 0.222, 9.4, 0.36, 6.5], "400 to 500": [11.7, 0.222, 7.8, 0.39, 10.7], "500 to 600": [7.6, 0.187, 3.8, 0.33, 5.3], "600 to 700": [3.0, 0.05, 0.3, 0.16, 2.3], "700 to 800": [3.2, 0.072, 0.4, 0.15, 3.2], "800 to 900": [4.0, 0.042, 0.2, 0.08, 9.8], "900 to 1000": [8.9, 0.138, 1.2, 0.16, 26.0], "1000 to 1100": [6.6, 0.232, 1.1, 0.17, 16.4], "1100 to 1200": [1.2, 0.178, 0.1, 0.06, 3.2], "1200 to 1300": [0.1, 0.038, 0.0, 0.02, 0.2]}}, "dielectric_response": {"method": "Perturbation theory in r²SCAN+rVV10 by our DFT code, on a shifted 2×2×2 mesh, with the ions' part from the harmonic modes at Γ. One soft mode can dominate that part in a cell, so these are medians over every cell.", "known_error": "These weren't themselves checked against measurements. In 356 oxide cells both constants were a median 2% above those of a method in VASP, whose static constant erred by about 25% against measured oxides. That one was 1.6 to 1.8 times too high for five of nine films with much La or Zr, and only 0.4 to 0.6 of the four highest measured constants, those of Nb₂O₅, SrTa₂O₆, LaLuO₃ and a bismuth borate.", "electronic_dielectric_constant": 2.9, "static_dielectric_constant": 10.1, "mean_born_charges_e": {"Ca": 2.4, "La": 3.92, "O": -1.88, "Si": 3.11}}, "run_times": ["r²SCAN+rVV10 relaxation, perturbation theory with a field and Allen–Feldman sums in our DFT code, 6 runs (100 to 103 atoms): 452 to 532 s each on 16 vCPUs (AMD EPYC)."]}